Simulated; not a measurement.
{"formula": "Ti4CuAg", "space_group": "P4/mmm", "property": "electric field gradients and quadrupole couplings", "method": {"name": "r²SCAN", "program": "dft", "known_error": "In our tests on 74 crystals, 83 quadrupole couplings of various elements lay typically 10% from the measured ones, and within 25% four times in five, though small ones can be far off."}, "notes": ["The gradients are for atoms at rest. Vzz is the tensor's principal value of largest size. A coupling is the size of eQVzz/h, for the isotope's tabulated quadrupole moment Q (Stone, IAEA, INDC(NDS)-0833, 2021). A site's number counts its element's sites in the structure's order."], "caution": "Some of these results are doubtful; see the notes after them.", "structure": {"cell": {"a": 2.934, "c": 11.245}, "sites": [["Ti", "2g", 0, 0, 0.3186], ["Ti", "2h", 0.5, 0.5, 0.152], ["Cu", "1a", 0, 0, 0], ["Ag", "1d", 0.5, 0.5, 0.5]], "relaxed_in": "r²SCAN", "starting_structure": "a calculated one from the Materials Project"}, "values": {"sites": {"Ti1": {"Vzz_1e21_V_per_m2": 0.74, "asymmetry": 0.0, "isotope": "49Ti", "quadrupole_coupling_size_MHz": 4.41, "highest_NQR_line_MHz": 0.946}, "Ti2": {"Vzz_1e21_V_per_m2": -0.08, "asymmetry": 0.0, "isotope": "49Ti", "quadrupole_coupling_size_MHz": 0.502, "highest_NQR_line_MHz": 0.108}, "Cu": {"Vzz_1e21_V_per_m2": -4.32, "asymmetry": 0.0, "Vzz_axis": "along c", "isotope": "63Cu", "quadrupole_coupling_size_MHz": 23.0, "highest_NQR_line_MHz": 11.5}, "Ag": {"Vzz_1e21_V_per_m2": -4.82, "asymmetry": 0.0}}}, "ground_state": {"method": "r²SCAN", "program": "dft", "energy_above_hull_meV_per_atom": 0, "magnetic_order": "none"}, "notes_on_the_results": {"notes": ["By Löwdin's projections, Cu's d orbitals hold 9.67 electrons, and dxy + dx²−y² − (dxz + dyz)/2 − dz² is −0.02, with z along the axis of Vzz. These counts move charge from anions to cations, so they compare only between sites with like neighbours, and to about 0.03 electron. A positive imbalance makes Vzz more positive, but uneven p orbitals, which aren't counted, often outweigh it.", "At Ti1, Ti2 and Ag, a coarser mesh of k-points may change the gradient by up to a quarter, or by 0.04 × 10²¹ V/m² where it is small."]}, "run_times": {"this_property": ["r²SCAN single point with electric field gradients (6 atoms, 3,920 k-points): 16 s on 16 vCPUs (AMD EPYC).", "r²SCAN single point with electric field gradients (6 atoms, 1,800 k-points): 26 s on 4 vCPUs (AMD EPYC).", "r²SCAN single point (6 atoms, 864 k-points): 17 s on 4 vCPUs (AMD EPYC).", "Together these used 7.1 vCPU-minutes."]}}